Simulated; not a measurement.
{"formula": "HgTcO4Cl", "space_group": "C2/m", "property": "electric field gradients and quadrupole couplings", "method": {"name": "r²SCAN+rVV10", "program": "dft", "known_error": "These runs use's own PAW data, which differ from the ground state's."}, "notes": ["The gradients are for atoms at rest. Vzz is the tensor's principal value of largest size. A coupling is the size of eQVzz/h, for the isotope's tabulated quadrupole moment Q (Stone, IAEA, INDC(NDS)-0833, 2021). A site's number counts its element's sites in the structure's order.", "Spin–orbit coupling is left out, which can move the gradients at and beside Hg. In our tests it moved some heavy elements' by next to nothing, and Bi's in Bi₂Se₃ by over half.", "We haven't compared a gradient at Hg with measurement, so the known error doesn't cover it.", "The remaining notes are on the crystal's structure and ground state.", "In a crystal of molecules, the gap in r²SCAN+rVV10 was typically 35 to 45% narrower than by G₀W₀ in our tests."], "values": {"sites": {"Hg": {"Vzz_1e21_V_per_m2": -42.8, "asymmetry": 0.04, "Vzz_axis": "along its bonds to Cl and O", "isotope": "201Hg", "quadrupole_coupling_size_MHz": 401, "highest_NQR_line_MHz": 200}, "Tc": {"Vzz_1e21_V_per_m2": 2.66, "asymmetry": 0.08, "isotope": "99Tc", "quadrupole_coupling_size_MHz": 8.3, "highest_NQR_line_MHz": 1.38}, "O1": {"Vzz_1e21_V_per_m2": 7.79, "asymmetry": 0.34, "isotope": "17O", "quadrupole_coupling_size_MHz": 4.82, "highest_NQR_line_MHz": 1.42}, "O2": {"Vzz_1e21_V_per_m2": 4.45, "asymmetry": 0.24, "isotope": "17O", "quadrupole_coupling_size_MHz": 2.75, "highest_NQR_line_MHz": 0.817}, "O3": {"Vzz_1e21_V_per_m2": 3.68, "asymmetry": 0.58, "isotope": "17O", "quadrupole_coupling_size_MHz": 2.28, "highest_NQR_line_MHz": 0.646}, "Cl": {"Vzz_1e21_V_per_m2": 24.1, "asymmetry": 0.19, "isotope": "35Cl", "quadrupole_coupling_size_MHz": 47.6, "highest_NQR_line_MHz": 23.9}}}, "structure": {"cell": {"a": 10.876, "b": 7.494, "c": 7.415, "beta": 119.59}, "sites": [["Hg", "4i", 0.2004, 0, 0.1318], ["Tc", "4i", 0.3813, 0, 0.7007], ["O", "4i", 0.354, 0, 0.4483], ["O", "4i", 0.4398, 0, 0.1341], ["O", "8j", 0.1948, 0.3152, 0.2638], ["Cl", "4i", 0.0422, 0, 0.7788]], "relaxed_in": "r²SCAN+rVV10", "starting_structure": "a calculated one from the Alexandria database"}, "ground_state": {"method": "r²SCAN+rVV10", "program": "dft", "energy_above_hull_meV_per_atom": 4, "magnetic_order": "none"}, "run_times": {"this_property": ["r²SCAN+rVV10 single point with electric field gradients (14 atoms, 144 k-points): 38 s on 4 vCPUs (Intel Xeon)."]}}